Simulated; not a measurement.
{"formula": "Ga7AlSb8", "space_group": "F-43m", "property": "point defect", "of": {"defect": "interstitial H"}, "method": {"name": "HSE06 supercell at one k-point, with the atoms relaxed from where r²SCAN+rVV10 left them after a search in PBEsol, and corrected for its size, with r²SCAN+rVV10's changes of energy in a larger supercell of 128 atoms", "program": "VASP 6.6.1, with our DFT code for the band gap and the permittivities, and pydefect 0.10.1 for the correction", "known_error": "Hydrogen's levels were 0.09 eV from measured ones on average in eight semiconductors; those tests had no larger supercell and no relaxation in the hybrid."}, "notes": ["Charges from +1 to −1 were calculated, in a supercell of 64 atoms whose images lie 12.2 Å apart. There, at one mean-value k-point, away from Γ, VASP relaxed 20 defect structures with PBEsol, and then, with r²SCAN+rVV10, the best at each charge that the defect held. A relaxation stops, often at its first step in the second functional, once it is predicted to gain under 4 meV more in the first or 8 meV in the second, and that gain is counted. One that runs out of steps may have up to 50 meV left. The size correction (after Kumagai and Oba) uses a static permittivity of 15.6.", "Only its likeliest places were calculated, so a lower one may have been missed. Only the nearest neighbours are listed, so longer bonds may be left out.", "The remaining notes are on the crystal's structure and ground state.", "Without spin–orbit coupling, a narrow gap in r²SCAN+rVV10 of a compound of Sb, Te, Hg or Tl can be too wide as well as too narrow.", "With spin–orbit coupling a gap in r²SCAN+rVV10 is usually too narrow, so it needn't be nearer the real one than the gap without."], "structure": {"cell": {"a": 12.222}, "sites": [["Ga", "4a", 0, 0, 0], ["Ga", "24g", 0.0002, 0.25, 0.25], ["Al", "4b", 0.5, 0.5, 0.5], ["Sb", "16e", 0.3746, 0.3746, 0.3746], ["Sb", "16e", 0.875, 0.875, 0.875]], "relaxed_in": "r²SCAN+rVV10", "starting_structure": "an ordered model of a disordered alloy, made by putting other elements into a structure from the Materials Project or the Crystallography Open Database and relaxing it with the learned potential PET-OMat"}, "values": {"host_band_gap_eV": 0.93, "stable_charges": [1, -1], "transition_levels": [{"charges": "+1/-1", "above_valence_band_eV": 0.47, "below_conduction_band_eV": 0.46}]}, "ground_state": {"method": "r²SCAN+rVV10", "program": "our DFT code", "energy_above_hull_meV_per_atom": 1, "magnetic_order": "none"}, "notes_on_the_results": {"notes": ["VASP then relaxed the perfect cell and three of the defect's structures in HSE06, on the same lattice but without dispersion forces. The perfect cell's atoms hardly moved. The valence-band top is the perfect cell's highest level, moved by r²SCAN's step from its k-point to the true top, and the gap of 0.9 eV is HSE06's by our DFT code. These values leave out spin–orbit coupling, which narrows the ground state's gap by 0.21 eV.", "With r²SCAN+rVV10, VASP also relaxed the states that are stable or nearly so in a larger supercell, of 128 atoms whose images lie 17.3 Å apart, and corrected them likewise. That changed their energies by +0.09 eV at +1, +0.15 eV at 0 and +0.03 eV at −1. HSE06 wasn't run in that cell, and its energies at those charges are given the same changes.", "As the Fermi level rises through the gap, the defect's charge goes from +1 to −1. (+1/−1) lies 0.47 eV above the valence-band top and 0.46 eV below the conduction-band bottom. It takes more than one electron at once (negative U), and there the charge 0 lies 0.45 eV higher by a hydrogen-like estimate.", "Counting from the valence-band top, the study from r²SCAN+rVV10's energies, in the same gap, has (+1/−1) at 0.32 eV.", "At a charge of +1, it has 1 Sb at 1.74 Å and 1 Ga at 1.83 Å. At a charge of −1, it has 1 Al at 1.67 Å, and one Al atom has moved 0.8 Å towards it.", "The defect's own relaxation in HSE06 gained 0.02 eV at +1, 0.02 eV at 0 and 0.02 eV at −1.", "From H₂ gas at 1000 K and 1 bar, whatever else that would form, H⁺ costs 1.65 eV with the Fermi level at the valence-band top."]}, "run_times": {"this_property": ["Our DFT code, r²SCAN single point, 2 runs (16 atoms): 11 s (3×3×3 k-mesh) and 19 s (5×5×5 k-mesh) on 4 vCPUs (AMD EPYC).", "Our DFT code, r²SCAN single point with band energies (16 atoms, 4×4×4 k-mesh, bands at 32 k-points): 13 s on 16 vCPUs (AMD EPYC).", "Our DFT code, r²SCAN single point with band energies, 3 runs (16 atoms, 4×4×4 k-mesh): from 15 s (bands at 4 k-points) to 25 s (bands at 11 k-points) on 4 vCPUs (AMD EPYC), summing to 61 s.", "Our DFT code, HSE06 single point with band energies (16 atoms, 4×4×4 k-mesh, bands at 1 k-point): 1.8 min on 16 vCPUs (AMD EPYC).", "Our DFT code, r²SCAN DFPT Γ-point phonons, permittivity and Born charges with their ground state (16 atoms, 5×5×5 k-mesh, further k-points of its own for the field's response): 2.7 min on 16 vCPUs (AMD EPYC).", "pydefect, finite-size charge corrections, 24 runs: 2 to 4 s each on 4 vCPUs, summing to 68 s.", "Its runs, timed or not, include those on the perfect crystal, and the semilocal search for the defect's structures."]}}